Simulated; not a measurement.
{"formula": "WMo3Se8", "space_group": "P-6m2", "property": "electric field gradients and quadrupole couplings", "method": {"name": "r²SCAN+rVV10", "program": "dft", "known_error": "In our tests on 74 crystals, 83 quadrupole couplings of various elements lay typically 10% from the measured ones, and within 25% four times in five, though small ones can be far off."}, "notes": ["The gradients are for atoms at rest. Vzz is the tensor's principal value of largest size. A coupling is the size of eQVzz/h, for the isotope's tabulated quadrupole moment Q (Stone, IAEA, INDC(NDS)-0833, 2021). A site's number counts its element's sites in the structure's order.", "Spin–orbit coupling is left out, which can move the gradients at and beside W. In our tests it moved some heavy elements' by next to nothing, and Bi's in Bi₂Se₃ by over half.", "We haven't compared a gradient at W with measurement, so the known error doesn't cover it."], "caution": "The crystal's structure or ground state is in some doubt; see the notes after the results.", "structure": {"cell": {"a": 3.304, "c": 26.212}, "sites": [["W", "1a", 0, 0, 0], ["Mo", "1b", 0, 0, 0.5], ["Mo", "2h", "1/3", "2/3", 0.2502], ["Se", "2g", 0, 0, 0.187], ["Se", "2g", 0, 0, 0.3135], ["Se", "2h", "1/3", "2/3", 0.0635], ["Se", "2h", "1/3", "2/3", 0.4368]], "relaxed_in": "r²SCAN+rVV10", "starting_structure": "a calculated one from the Alexandria database"}, "values": {"sites": {"W": {"Vzz_1e21_V_per_m2": -17.5, "asymmetry": 0.0}, "Mo1": {"Vzz_1e21_V_per_m2": -7.13, "asymmetry": 0.0, "Vzz_axis": "along c", "isotope": "95Mo", "quadrupole_coupling_size_MHz": 3.79, "highest_NQR_line_MHz": 1.14}, "Mo2": {"Vzz_1e21_V_per_m2": -7.13, "asymmetry": 0.0, "Vzz_axis": "along c", "isotope": "95Mo", "quadrupole_coupling_size_MHz": 3.79, "highest_NQR_line_MHz": 1.14}, "Se1": {"Vzz_1e21_V_per_m2": -10.5, "asymmetry": 0.0}, "Se2": {"Vzz_1e21_V_per_m2": -10.5, "asymmetry": 0.0}, "Se3": {"Vzz_1e21_V_per_m2": -8.45, "asymmetry": 0.0}, "Se4": {"Vzz_1e21_V_per_m2": -10.5, "asymmetry": 0.0}}}, "ground_state": {"method": "r²SCAN+rVV10", "program": "dft", "energy_above_hull_meV_per_atom": 0, "magnetic_order": "none"}, "notes_on_the_results": {"notes": ["By Löwdin's projections, Mo1's d orbitals hold 5.24 electrons, and dxy + dx²−y² − (dxz + dyz)/2 − dz² is +0.01, with z along the axis of Vzz; Mo2's d orbitals hold 5.24 electrons, and dxy + dx²−y² − (dxz + dyz)/2 − dz² is +0.01, with z along the axis of Vzz. These counts move charge from anions to cations, so they compare only between sites with like neighbours, and to about 0.03 electron. A positive imbalance makes Vzz more positive, but uneven p orbitals, which aren't counted, often outweigh it.", "The remaining notes are on the crystal's structure and ground state.", "The crystal's relaxation began in space group P3m1 with 12 atoms in the primitive cell, and ended within 0.03 Å of the higher symmetry of space group P-6m2.", "At its size, the gap in r²SCAN+rVV10 is typically 20 to 40% too narrow, by our tests, and can be under half the real one."]}, "run_times": {"this_property": ["r²SCAN+rVV10 single point with electric field gradients (12 atoms, 242 k-points): 28 s on 4 vCPUs (AMD EPYC).", "r²SCAN+rVV10 single point (12 atoms, 242 k-points): 29 s on 4 vCPUs (AMD EPYC).", "Together these used 3.8 vCPU-minutes."]}}